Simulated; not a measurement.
{"formula": "SnRuTe", "space_group": "P2_1/c", "property": "surface energy and band edges", "of": {"face": "(1 0 0)", "termination": "Sn, with Ru at 0.63 Å beneath it as cut"}, "method": {"name": "r²SCAN on a slab, with HSE06 for the band edges that are marked so", "program": "dft", "known_error": "In our tests on ten faces, ionisation energies were on average 0.4 eV off in HSE06 and 0.8 in r²SCAN, and up to 1.1 and 1.7 too low (MgO), and seven faces' affinities 0.3 and 0.4 eV off on average, and up to 0.9 and 1.2; the surface energy is untested."}, "notes": ["The band edges given are the crystal's own.", "The surface stress is rough: in our test on one face of a metal, it went from 0.8 to 1.9 N/m with the mesh and the thickness.", "The cut breaks 8.7 Sn–Ru (2.70 Å) and 8.7 Sn–Te (3.27 Å) bonds per nm², for the two new faces together.", "The slab is bare and stoichiometric. A learned potential (PET-OMat) chose its cut and starting positions, from which r²SCAN relaxed it, with its middle held. A reconstruction may have been missed.", "The values leave out spin–orbit coupling."], "caution": "Some of these results are doubtful; see the notes after them.", "values": {"surface_energy_J_per_m2": 1.0, "ionisation_energy_eV": 4.43, "electron_affinity_eV": 4.16, "ionisation_energy_hse06_eV": 4.5, "electron_affinity_hse06_eV": 3.87, "work_function_eV": 4.27, "gap_at_face_eV": 0.0, "tensile_surface_stress_averaged_over_directions_N_per_m": 0.1, "outer_atoms_move_out_from_slab_middle_A": {"Sn": -0.15}}, "structure": {"cell": {"a": 6.459, "b": 6.762, "c": 6.815, "beta": 118.01}, "sites": [["Sn", "4e", 0.1508, 0.162, 0.2991], ["Ru", "4e", 0.262, 0.5064, 0.5023], ["Te", "4e", 0.3403, 0.6281, 0.1752]], "relaxed_in": "r²SCAN", "starting_structure": "a calculated one from the Alexandria database", "slab": {"atoms": 36, "thickness_A": 17.1, "surface_cell": {"a": 6.76, "b": 6.81, "gamma": 90.0}}}, "ground_state": {"method": "r²SCAN", "program": "dft", "energy_above_hull_meV_per_atom": 21, "magnetic_order": "none"}, "notes_on_the_results": {"notes": ["The face has states of its own at the Fermi level. Moments or a larger reconstruction could open a gap and lower the energy.", "The band edges in HSE06 rest on its gap for the crystal, of 0.62 eV. In our tests on eight semiconductors of Ru or Ir, HSE06's gaps were 0.3 eV wider than measured on average, and r²SCAN's were the nearer in six.", "HSE06 was run on a mesh that is coarse for a slab with no gap, so its band edges are less sure.", "Another cut of this face gives 1.02 J/m².", "The remaining notes are on the crystal's structure and ground state.", "In r²SCAN, a gap as narrow as this crystal's is often half the real one, or less."]}, "run_times": {"this_property": ["The learned potential PET-OMat, first guess at the structure, which DFT may not use (12 atoms): 10 s on 4 vCPUs (AMD EPYC).", "The learned potential PET-OMat, screening and relaxations of candidate slabs, 3 runs (at most 128 atoms): from 43 s (1 face) to 3.3 min (13 faces) on 16 vCPUs, summing to 4.8 min.", "r²SCAN relaxation in a fixed cell, 12 runs (cell with vacuum): from 19 s (24 atoms, 16 k-points, 6 steps) to 1.9 min (24 atoms, 36 k-points, 4 steps) on 16 vCPUs, summing to 13 min.", "r²SCAN single point, 11 runs: from 16 s (12 atoms, 768 k-points) to 78 s (12 atoms, 720 k-points) on 16 vCPUs, summing to 9.4 min.", "r²SCAN single point, 4 runs (24 atoms, cell with vacuum): from 40 s (9 k-points) to 82 s (12 k-points) on 4 vCPUs (Intel Xeon), summing to 4.0 min.", "HSE06 single point with band energies (12 atoms, 72 k-points, bands at 7 k-points): 25 s on 16 vCPUs (AMD EPYC).", "HSE06 single point (12 atoms, 72 k-points): 2.9 min on 16 vCPUs (AMD EPYC).", "HSE06 single point with band energies, 2 runs (12 atoms, 72 k-points): 73 s (bands at 15 k-points) and 77 s (bands at 14 k-points) on 16 vCPUs (AMD EPYC).", "r²SCAN single point with band energies, 2 runs (12 atoms, bands at 1 k-point): 17 s (72 k-points) and 25 s (90 k-points) on 4 vCPUs (Intel Xeon).", "r²SCAN single point with band energies, 2 runs (36 atoms, bands at 20 k-points, cell with vacuum): 75 s (64 k-points) and 84 s (72 k-points) on 16 vCPUs (AMD EPYC).", "HSE06 single point, 4 runs (24 atoms, cell with vacuum): from 63 s to 2.5 min (both of those: 9 k-points) on 16 vCPUs, summing to 6.0 min.", "Together these used 11 vCPU-hours.", "These runs were for 4 cuts of its faces together."]}}